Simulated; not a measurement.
{"formula": "IrPd2Sb6", "space_group": "P-31m", "property": "orbital make-up of the electronic states", "method": {"name": "r²SCAN, with Löwdin's projections of the states", "program": "our DFT code", "known_error": "In our tests on 61 crystals, our DFT code and VASP agreed within 0.05 eV on a centre and 1 point on a share nine times in ten, but another choice of orbitals often changes a share by 10 to 60% of itself, and typically moves a centre by 0.1 eV, or by 0.3 for an early metal's d and 0.7 for a metal's p."}, "notes": ["Our DFT code projects the states on free atoms' orbitals, made orthogonal by Löwdin's method, and our own script averages over energy, so counts and shares are approximate.", "A shell's centre is the mean energy of the middle 80% of its filled states, over all its element's atoms, and its marks are the means around their 10% and 90% points. Its count includes its share of the bonds, so a formally empty shell has one too.", "Energies are from the Fermi level, and states are counted down to −12 eV, or −17 for Sb 5s and Sb 5p. A shell may have gaps between its marks, so its centre is a mean and needn't be a level. Weight in a distant band can pull a mark far out, and the centre too.", "Densities of states are of both spins, and are converged to about 5%, except beside narrow peaks and in dips. Those at the Fermi level are averaged over about 0.1 eV, so beside a steep edge they take in its tail.", "The rest of the states lies in shells that aren't named, such as most elements' outer s, or in no orbital, as between the atoms. Most metals' empty p shells aren't projected on, so their neighbours' counts and shares take in part of that weight.", "These states are calculated without spin–orbit coupling, which would split Ir 5d and Sb 5p."], "values": {"filled_shells": {"Ir 5d": {"electrons_per_atom": 8.2, "centre_eV": -2.92, "lower_mark_eV": -5.4, "upper_mark_eV": -1.2}, "Pd 4d": {"electrons_per_atom": 9.2, "centre_eV": -4.0, "lower_mark_eV": -5.6, "upper_mark_eV": -2.6}, "Sb 5s": {"electrons_per_atom": 1.7, "centre_eV": -9.37, "lower_mark_eV": -11.4, "upper_mark_eV": -4.1}, "Sb 5p": {"electrons_per_atom": 3.2, "centre_eV": -3.19, "lower_mark_eV": -6.7, "upper_mark_eV": -0.6}}, "states_at_the_fermi_level_per_eV_per_atom": 0.4, "mean_states_per_eV_per_atom_in_ranges_from_the_fermi_level": {"−1.5 to 0 eV": 0.51, "−0.3 to 0 eV": 0.44, "0 to 0.3 eV": 0.31, "0 to 1.5 eV": 0.33}, "shares_at_the_fermi_level_percent": {"Sb 5p": 74, "Ir 5d": 9, "Pd 4d": 7, "Sb 5s": 5, "the rest": 6}, "states_at_the_fermi_level_per_eV_per_atom_of_its_element": {"Ir 5d": 0.3, "Pd 4d": 0.12, "Sb 5s": 0.03, "Sb 5p": 0.44}}, "structure": {"cell": {"a": 6.831, "c": 5.235}, "sites": [["Ir", "1a", 0, 0, 0], ["Pd", "2d", "1/3", "2/3", 0.5], ["Sb", "6k", 0.352, 0, 0.2205]], "relaxed_in": "r²SCAN", "starting_structure": "a calculated one from the Alexandria database"}, "ground_state": {"method": "r²SCAN", "program": "our DFT code", "energy_above_hull_meV_per_atom": 107, "magnetic_order": "none"}, "notes_on_the_results": {"notes": ["Within 1.5 eV of the Fermi level the density of states, per eV and atom and averaged over about 0.1 eV, is highest (0.60) at −1.30 eV. Within 1.5 eV of the Fermi level it is lowest (0.19) at +0.65 eV."]}, "run_times": {"this_property": ["Our DFT code, r²SCAN single point with density of states (9 atoms, 252 k-points, 1,573-point k-mesh for the density of states): 28 s on 16 vCPUs (Intel Xeon)."]}}